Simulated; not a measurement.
{"formula": "Pd4BiAs2", "space_group": "P4_2/mnm", "property": "orbital make-up of the electronic states", "method": {"name": "r²SCAN, with Löwdin's projections of the states", "program": "our DFT code", "known_error": "In our tests on 61 crystals, our DFT code and VASP agreed within 0.05 eV on a centre and 1 point on a share nine times in ten, but another choice of orbitals often changes a share by 10 to 60% of itself, and typically moves a centre by 0.1 eV, or by 0.3 for an early metal's d and 0.7 for a metal's p."}, "notes": ["Our DFT code projects the states on free atoms' orbitals, made orthogonal by Löwdin's method, and our own script averages over energy, so counts and shares are approximate.", "A shell's centre is the mean energy of the middle 80% of its filled states, over all its element's atoms, and its marks are the means around their 10% and 90% points. Its count includes its share of the bonds, so a formally empty shell has one too.", "Energies are from the Fermi level, and states are counted down to −12 eV, or −17 for Bi 6s, Bi 6p, As 4s and As 4p. A shell may have gaps between its marks, so its centre is a mean and needn't be a level. Weight in a distant band can pull a mark far out, and the centre too.", "Densities of states are of both spins, and are converged to about 5%, except beside narrow peaks and in dips. Those at the Fermi level are averaged over about 0.1 eV, so beside a steep edge they take in its tail.", "The rest of the states lies in shells that aren't named, such as most elements' outer s, or in no orbital, as between the atoms. Most metals' empty p shells aren't projected on, so their neighbours' counts and shares take in part of that weight.", "These states are calculated without spin–orbit coupling, which would split Bi 6p."], "values": {"filled_shells": {"Pd 4d": {"electrons_per_atom": 9.2, "centre_eV": -3.15, "lower_mark_eV": -5.2, "upper_mark_eV": -1.6}, "Bi 6s": {"electrons_per_atom": 1.9, "centre_eV": -10.82, "lower_mark_eV": -13.4, "upper_mark_eV": -3.4}, "Bi 6p": {"electrons_per_atom": 2.7, "centre_eV": -3.92, "lower_mark_eV": null, "upper_mark_eV": -0.8}, "As 4s": {"electrons_per_atom": 1.7, "centre_eV": -11.71, "lower_mark_eV": -13.2, "upper_mark_eV": -4.0}, "As 4p": {"electrons_per_atom": 3.5, "centre_eV": -4.47, "lower_mark_eV": -6.5, "upper_mark_eV": -0.7}}, "states_at_the_fermi_level_per_eV_per_atom": 0.34, "mean_states_per_eV_per_atom_in_ranges_from_the_fermi_level": {"−1.5 to 0 eV": 0.53, "−0.3 to 0 eV": 0.41, "0 to 0.3 eV": 0.29, "0 to 1.5 eV": 0.41}, "shares_at_the_fermi_level_percent": {"Pd 4d": 41, "As 4p": 32, "Bi 6p": 14, "As 4s": 3, "the rest": 8}, "states_at_the_fermi_level_per_eV_per_atom_of_its_element": {"Pd 4d": 0.24, "Bi 6s": 0.007, "Bi 6p": 0.34, "As 4s": 0.038, "As 4p": 0.38}}, "structure": {"cell": {"a": 8.486, "c": 3.465}, "sites": [["Pd", "8i", 0.1969, 0.5514, 0], ["Bi", "2a", 0, 0, 0], ["As", "4f", 0.2644, 0.2644, 0]], "relaxed_in": "r²SCAN", "starting_structure": "a calculated one from the Alexandria database"}, "ground_state": {"method": "r²SCAN", "program": "our DFT code", "energy_above_hull_meV_per_atom": 101, "magnetic_order": "none"}, "notes_on_the_results": {"notes": ["Part of Bi 6p lies far down, among the s bands, which pull its lower mark down to −8.1 eV, so that isn't given as a value.", "Within 1.5 eV of the Fermi level the density of states, per eV and atom and averaged over about 0.1 eV, is highest (0.71) at −1.10 eV. Within 1.5 eV of the Fermi level it is lowest (0.26) at +0.20 eV."]}, "run_times": {"this_property": ["Our DFT code, r²SCAN single point with density of states (14 atoms, 250 k-points, 1,216-point k-mesh for the density of states): 49 s on 16 vCPUs (Intel Xeon)."]}}